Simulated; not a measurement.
{"formula": "BaSrNi2O6", "space_group": "P-6m2", "property": "relaxed structure and formation energy", "method": {"name": "r²SCAN+U (U = 2.4 eV on Ni)", "program": "dft", "known_error": "On oxides and halides with a U in our tests, it missed measured formation enthalpies by 0.03 eV per atom and volumes by 1% on average. Its competing phases and elements may have used any of our builds. Put on one zero, their energies agreed within 0.13 meV per atom in nine of ten, but about one magnetic run in fifty ended in another state."}, "notes": ["A learned potential took the relaxation's first steps, and DFT finished it. No distortion of lower symmetry was looked for, except any that an order of spins or orbitals brings, so the crystal may be unstable against one.", "The hull is built from a list of measured and predicted phases of these elements, in the same method. Most of those were relaxed by a learned potential and then loosely by DFT, which in a few left the potential's cell as it was.", "The energies of the metals with a U, and of O₂, F₂ and Cl₂, each have a shift that is fitted to measured formation enthalpies.", "A label such as O1 counts that element's sites, in the structure's order.", "The formation energy is relative to bcc Ba, fcc Sr (ferromagnetic in r²SCAN, unlike the real metal; the moments lower that metal by about 8 meV per Sr atom), Ni's fitted energy and O₂'s fitted energy.", "Our list of phases has no other structure of this formula, so none was compared.", "In a compound of low-spin Fe, Co or Ni without moments, the gap in r²SCAN+U can be too wide as well as too narrow."], "structure": {"cell": {"a": 5.527, "c": 4.759}, "sites": [["Ba", "1a", 0, 0, 0], ["Sr", "1d", "1/3", "2/3", 0.5], ["Ni", "2i", "2/3", "1/3", 0.2498], ["O", "3j", 0.5162, 0.4838, 0], ["O", "3k", 0.8164, 0.1836, 0.5]], "relaxed_in": "r²SCAN+U (U = 2.4 eV on Ni)", "before_relaxation": {"source": "a calculated one, made by putting other elements into a structure from the Materials Project or the Crystallography Open Database and relaxing it with the learned potential PET-OMat", "space_group": "P-6m2", "cell": {"a": 5.577, "c": 4.813}, "sites": [["Ba", "1a", 0, 0, 0], ["Sr", "1d", "1/3", "2/3", 0.5], ["Ni", "2i", "2/3", "1/3", 0.2497], ["O", "3j", 0.5168, 0.4832, 0], ["O", "3k", 0.8159, 0.1841, 0.5]]}}, "values": {"formation_energy_eV_per_atom": -1.851, "energy_above_hull_meV_per_atom": 21, "band_gap_eV": 1.86, "gap_is_direct": false, "least_direct_gap_eV": 1.99, "density_g_per_cm3": 5.78, "volume_Å3_per_atom": 12.59, "magnetic_order": "none", "dimensions_of_bonding": 3, "is_polar": false, "nearest_neighbours_Å": {"Ni–O": 1.86, "Ba–O": 2.77, "Sr–O": 2.77}, "neighbours": {"Ba": "12 O (6 at 2.77 and 6 at 2.96 Å) [BaO₁₂ anticuboctahedron]", "Sr": "12 O (6 at 2.77 and 6 at 2.95 Å) [SrO₁₂ anticuboctahedron]", "Ni": "6 O (3 at 1.86 and 3 at 1.87 Å) [NiO₆ octahedron, angles 84 to 96°]", "O1": "2 Ni at 1.87 Å (79° apart), 2 Ba at 2.77 Å and 2 Sr at 2.95 Å", "O2": "2 Ni at 1.86 Å (79° apart), 2 Sr at 2.77 Å and 2 Ba at 2.96 Å"}, "shortest_distances_of_other_pairs_Å": {"Ni–Ni": 2.38, "Ba–Ni": 3.41, "Sr–Ni": 3.41, "Ba–Sr": 3.98}, "lowest_mixture_of_other_formulas": [{"formula": "BaNiO3", "space_group": "P6_3/mmc", "share_of_atoms": 0.5, "formation_energy_eV_per_atom": -1.875, "structure_is_from": "the Materials Project"}, {"formula": "SrNiO3", "space_group": "Pnma", "share_of_atoms": 0.5, "formation_energy_eV_per_atom": -1.87, "structure_is_from": "our own calculations"}], "energy_above_that_mixture_meV_per_atom": 21}, "notes_on_the_results": {"notes": ["Through its 12 O, Ba shares faces with 2 Ba, 6 Sr and 6 Ni, and corners with 6 Ba and 6 Ni. Through its 12 O, Sr shares faces with 6 Ba, 2 Sr and 6 Ni, and corners with 6 Sr and 6 Ni. Through its 6 O, Ni shares faces with 3 Ba, 3 Sr and 2 Ni, and corners with 3 Ba and 3 Sr.", "No moments survive from a start with parallel spins.", "Occupations of the d shells' natural orbitals, out of 1 for each spin, with U = 2.4 eV on Ni: Ni, 1.00, 0.99 × 2, 0.54 × 2 in both spins.", "The band gap is indirect, from a point near k = (0.08, 0, 0) to a point near k = (0.5, 0, 0.37). The least direct gap lies at Γ. Here k is in the reciprocal axes of the conventional cell."]}, "run_times": {"relaxation_and_ground_state": ["r²SCAN+U single point, 2 runs (10 atoms, 80 k-points, spin-polarised): 14 s each on 4 vCPUs (AMD EPYC).", "r²SCAN+U relaxation (10 atoms, 80 k-points, 4 steps): 12 s on 4 vCPUs (AMD EPYC).", "r²SCAN+U single point (10 atoms, 392 k-points): 14 s on 4 vCPUs (AMD EPYC).", "r²SCAN+U single point with band energies, 2 runs (10 atoms, 392 k-points): 15 s (bands at 22 k-points) and 24 s (bands at 69 k-points) on 4 vCPUs (AMD EPYC).", "Together these used 6.2 vCPU-minutes."]}}